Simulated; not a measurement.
{"formula": "MnO2", "space_group": "P4_2/m", "property": "phonon spectrum", "method": {"name": "harmonic phonons by finite displacements in r²SCAN+U", "program": "The DFT code for the forces and phonopy 4.13 for the interpolation, with our own scripts for the force constants and sums", "known_error": "In our tests of r²SCAN on magnetic insulators, mostly with a U, the highest optical frequency at Γ, without any longitudinal shift, was typically 1% from the measured one and at worst 35% (17 crystals), and the entropy, which lacks the spins' part, up to 22% too low (4)."}, "notes": ["The force constants are from frozen waves at 9 distinct wavevectors, on a superlattice that is at least 11 Å across.", "The LO–TO splitting is from Born charges and ε∞ found by perturbation theory with PBEsol+U, on the crystal as relaxed in PBEsol+U, with a U of 3.9 eV on Mn, so the longitudinal modes and the highest frequency are less sure than the rest.", "The sums over the modes are given whether or not the crystal survives to each temperature, and leave out anharmonicity, thermal expansion and the spins' part.", "An instability between the calculated wavevectors could be missed, as could a weak one to a uniform strain.", "The Debye temperature is that of a Debye spectrum with the same mean frequency, and can lie far from the usual one, which rests on the sound waves.", "A negative frequency is an imaginary one.", "Wavevectors q are in the reciprocal axes of the conventional cell.", "The remaining notes are on the crystal's structure and ground state.", "In our tests on oxides, the gap in r²SCAN with a U missed measured ones by 0.5 eV on average, and was about as often too wide as too narrow.", "r²SCAN+U can choose the wrong magnetic order, or give one to a crystal that really has none."], "caution": "Some of these results are doubtful; see the notes after them.", "values": {"has_imaginary_modes": false, "highest_frequency_cm-1": 800, "optical_frequencies_at_gamma_cm-1": [116, 116, 125, 128, 181, 181, 190, 228, 239, 252, 252, 266, 308, 317, 323, 323, 400, 400, 408, 470, 472, 472, 474, 497, 499, 501, 525, 525, 526, 526, 532, 535, 544, 544, 545, 547, 547, 548, 553, 592, 596, 608, 608, 618, 618, 639, 655, 682, 762, 762, 800], "frequencies_at_zone_boundary_cm-1": {"X": [29, 59, 66, 85, 95, 121, 162, 176, 181, 182, 199, 238, 252, 257, 271, 308, 322, 328, 348, 376, 408, 416, 470, 471, 473, 475, 498, 499, 501, 516, 524, 525, 538, 540, 540, 540, 544, 547, 548, 548, 552, 590, 594, 604, 608, 615, 620, 645, 646, 682, 684, 761, 797, 797], "M": [33, 75, 95, 95, 109, 131, 131, 131, 171, 202, 211, 216, 252, 252, 298, 298, 320, 353, 353, 369, 391, 418, 469, 472, 472, 476, 489, 499, 499, 518, 523, 523, 533, 540, 540, 540, 542, 542, 548, 549, 549, 594, 594, 597, 603, 611, 632, 645, 645, 685, 691, 778, 790, 790], "A": [200, 200, 230, 230, 240, 240, 279, 279, 279, 279, 301, 301, 308, 308, 324, 324, 407, 407, 420, 420, 423, 423, 459, 459, 476, 476, 490, 490, 491, 491, 518, 518, 524, 524, 524, 524, 540, 540, 543, 543, 584, 584, 599, 599, 607, 607, 607, 607, 627, 627, 694, 694, 697, 697], "R": [200, 203, 227, 233, 235, 238, 268, 276, 286, 299, 300, 305, 308, 311, 316, 323, 407, 407, 417, 421, 425, 426, 458, 458, 477, 478, 483, 486, 499, 501, 503, 506, 516, 521, 525, 529, 537, 538, 558, 558, 564, 584, 602, 602, 603, 606, 607, 618, 627, 628, 692, 692, 697, 700], "Z": [203, 203, 229, 229, 233, 233, 274, 274, 294, 294, 304, 304, 312, 312, 315, 315, 407, 407, 421, 421, 425, 425, 456, 456, 476, 476, 488, 488, 495, 495, 513, 513, 514, 514, 518, 518, 541, 541, 553, 553, 577, 577, 603, 603, 605, 605, 615, 615, 628, 628, 691, 691, 698, 698]}, "dispersion_cm-1": {"(ζ, 0, 0)": {"ζ = 0": [0, 0, 0, 116, 116, 125, 128, 181, 181, 190, 228, 239, 252, 253, 266, 308, 317, 323, 328, 400, 408, 412, 470, 472, 472, 474, 497, 499, 501, 525, 525, 526, 532, 535, 539, 544, 544, 545, 547, 548, 553, 592, 596, 599, 608, 614, 618, 639, 655, 665, 683, 762, 788, 800], "ζ = 1/4*": [12, 39, 56, 84, 113, 117, 154, 181, 182, 187, 204, 244, 245, 263, 266, 309, 320, 326, 334, 389, 409, 415, 470, 472, 473, 475, 497, 500, 500, 520, 525, 525, 537, 537, 539, 543, 544, 546, 547, 548, 553, 591, 595, 602, 608, 614, 619, 641, 650, 675, 683, 762, 791, 800], "ζ = 1/2": [29, 59, 66, 85, 95, 121, 162, 176, 181, 182, 199, 238, 252, 257, 271, 308, 322, 328, 348, 376, 408, 416, 470, 471, 473, 475, 498, 499, 501, 516, 524, 525, 538, 540, 540, 540, 544, 547, 548, 548, 552, 590, 594, 604, 608, 615, 620, 645, 646, 682, 684, 761, 797, 797]}, "(ζ, ζ, 0)": {"ζ = 0": [0, 0, 0, 116, 116, 125, 128, 181, 181, 190, 228, 239, 252, 253, 266, 308, 317, 323, 328, 400, 408, 412, 470, 472, 472, 474, 497, 499, 501, 525, 525, 526, 532, 535, 539, 544, 544, 545, 547, 548, 553, 592, 596, 599, 608, 614, 618, 639, 655, 665, 683, 762, 788, 800], "ζ = 1/4*": [-21, 56, 62, 90, 108, 115, 158, 161, 182, 199, 202, 226, 246, 260, 284, 306, 322, 334, 337, 386, 403, 416, 470, 472, 472, 475, 498, 500, 504, 521, 521, 525, 529, 538, 539, 542, 543, 543, 547, 548, 553, 592, 594, 604, 606, 610, 625, 642, 649, 683, 685, 764, 789, 799], "ζ = 1/2": [33, 75, 95, 95, 109, 131, 131, 131, 171, 202, 211, 216, 252, 252, 298, 298, 320, 353, 353, 369, 391, 418, 469, 472, 472, 476, 489, 499, 499, 518, 523, 523, 533, 540, 540, 540, 542, 542, 548, 549, 549, 594, 594, 597, 603, 611, 632, 645, 645, 685, 691, 778, 790, 790]}, "(0, 0, ζ)": {"ζ = 0": [0, 0, 0, 116, 116, 125, 128, 181, 181, 190, 228, 239, 252, 252, 266, 308, 317, 323, 323, 400, 400, 408, 470, 472, 472, 488, 499, 501, 525, 525, 526, 526, 527, 532, 544, 544, 545, 547, 547, 548, 553, 592, 596, 608, 608, 618, 618, 639, 655, 683, 684, 762, 762, 800], "ζ = 1/4": [121, 121, 172, 172, 174, 203, 220, 229, 229, 248, 262, 299, 313, 313, 314, 332, 332, 358, 375, 392, 392, 409, 463, 469, 469, 472, 494, 494, 512, 517, 517, 519, 525, 525, 528, 537, 565, 566, 567, 567, 579, 580, 580, 589, 591, 622, 622, 639, 647, 654, 715, 721, 721, 737], "ζ = 1/2": [203, 203, 229, 229, 233, 233, 274, 274, 294, 294, 304, 304, 312, 312, 315, 315, 407, 407, 421, 421, 425, 425, 456, 456, 476, 476, 488, 488, 495, 495, 513, 513, 514, 514, 518, 518, 541, 541, 553, 553, 577, 577, 603, 603, 605, 605, 615, 615, 628, 628, 691, 691, 698, 698]}}, "density_of_states": {"bin_width_cm-1": 40, "percent_of_modes": [0, 1, 2, 3, 4, 6, 5, 7, 5, 4, 4, 7, 10, 13, 10, 7, 3, 4, 2, 1]}, "mean_frequency_cm-1": 448, "mean_frequency_by_element_cm-1": {"Mn": 341, "O": 501}, "debye_temperature_of_the_mean_frequency_K": 859, "widest_gap_cm-1": 23, "branch_groups": [{"branches": 22, "range_cm-1": [0, 433], "kinetic_energy_percent": {"Mn": 61, "O": 39}}, {"branches": 32, "range_cm-1": [456, 800], "kinetic_energy_percent": {"O": 86, "Mn": 14}}], "zero_point_energy_meV_per_atom": 83.3, "vibrational_free_energy_meV_per_atom": {"50 K": 83, "100 K": 83, "200 K": 78, "298 K": 68, "600 K": 3, "1000 K": -136}, "vibrational_entropy_J_per_K_mol_atoms": {"50 K": 0.5, "100 K": 2.0, "200 K": 7.3, "298 K": 13.0, "600 K": 27.1, "1000 K": 39.0}, "isochoric_heat_capacity_J_per_K_mol_atoms": {"50 K": 1.0, "100 K": 4.1, "200 K": 11.8, "298 K": 16.9, "600 K": 22.4, "1000 K": 24.0}, "isochoric_specific_heat_at_298_K_J_per_g_K": 0.584, "mean_on_site_force_constant_N_per_m": {"Mn": 461, "O": 258}, "rms_displacement_along_one_axis_at_298_K_Å": null, "rms_displacement_along_one_axis_at_0_K_Å": null, "rms_displacement_by_axis_at_298_K_Å": null}, "measured": ["Measured on MnO2 (phase not stated): heat capacity 12.91 cal/(mol K) (298 K).", "Measured on MnO2 (pyrolusite, P42/mnm): heat capacity 56.7 J/(mol K) (293.95 K).", "Measured on MnO2 (pyrolusite, P42/mnm): heat capacity 18.01 J/(K·mol of atoms) (298.15 K).", "Measured on MnO2 (lambda, delithiated spinel, Fd-3m): highest zone-centre phonon 640 cm⁻¹ (powder, ex situ Raman mapping).", "Measured on MnO2 (pyrolusite, P42/mnm): standard entropy 53 J/(mol K), or 17.7 J/(K·mol of atoms) (298 K).", "Measured on MnO2 (Braunstein): standard entropy 53 J/(mol K) (298 K)."], "structure": {"cell": {"a": 9.344, "c": 2.864}, "sites": [["Mn", "2c", 0, 0.5, 0], ["Mn", "4j", 0.2341, 0.0175, 0], ["O", "4j", 0.0842, 0.1525, 0], ["O", "4j", 0.1121, 0.6703, 0], ["O", "4j", 0.4049, 0.9051, 0]], "relaxed_in": "r²SCAN+U (U = 1.7 eV on Mn)", "starting_structure": "a calculated one from the Materials Project"}, "ground_state": {"method": "r²SCAN+U", "program": "dft", "energy_above_hull_meV_per_atom": 27, "magnetic_order": "antiferromagnetic"}, "notes_on_the_results": {"notes": ["No mode is imaginary at the wavevectors that were calculated. Between them the interpolation dips to 34i cm⁻¹ in a few modes, which is probably its own error. Calculated directly at q = (1/5, 1/5, 0), where it gave 29i, the lowest mode is 33 cm⁻¹.", "The optical frequencies at Γ are without the shift of the longitudinal modes, which takes none above the highest.", "The zone's boundary is listed only where a wave doubles the cell. The softest mode there has 62% of its kinetic energy on Mn and 38% on O, and moves the atoms mostly perpendicular to c.", "The displacements are unsettled and may be far off, and the sums at 50 to 200 K are less sure than the rest, since they rest on the longest waves, which the interpolation makes too soft.", "The forces are those of its calculated antiferromagnetic order at 0 K.", "The dispersion's lines are in the reciprocal axes of the conventional cell, and run from Γ up to the wave that doubles the primitive cell. A point with * is interpolated, which is least sure for the lowest branches, and can make a real mode imaginary. At ζ = 0 the longitudinal modes have their shift for that direction. Here the interpolation may well make the lowest modes too soft.", "The remaining notes are on the crystal's structure and ground state.", "The crystal lies 27 meV per atom above another structure of this formula, a measured one (COD 1514234) in space group P4_2/mnm."]}, "run_times": {"this_property": ["r²SCAN+U single point, 125 runs (spin-polarised): from 14 s (18 atoms, 120 k-points) to 6.8 min (90 atoms, 24 k-points) on 16 vCPUs (AMD EPYC), summing to 4.3 h.", "PBEsol+U single point (18 atoms, 40 k-points, spin-polarised): 16 s on 4 vCPUs (AMD EPYC).", "PBEsol+U single point (18 atoms, 144 k-points, spin-polarised): 14 s on 16 vCPUs (AMD EPYC).", "PBEsol+U relaxation (18 atoms, 40 k-points, spin-polarised, 5 steps): 9 s on 16 vCPUs (AMD EPYC).", "PBEsol+U single point with band energies, 2 runs (18 atoms, 144 k-points, spin-polarised): 20 s (bands at 92 k-points) and 20 s (bands at 38 k-points) on 16 vCPUs (AMD EPYC).", "PBEsol+U DFPT permittivity and Born charges with their ground state (18 atoms, 56 k-points, further k-points of its own for the field's response, spin-polarised): 71 s on 16 vCPUs (AMD EPYC).", "phonopy, phonon spectrum and thermal properties from given force constants (18 atoms): 4 s on 4 vCPUs (AMD EPYC).", "phonopy, phonon density of states from given force constants (18 atoms): 3 s on 4 vCPUs (AMD EPYC).", "phonopy, phonon dispersion from given force constants (18 atoms): 3 s on 4 vCPUs (AMD EPYC).", "Together these used 70 vCPU-hours."]}}